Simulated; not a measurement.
{"formula": "Sr2YPaN4", "space_group": "P2/m", "property": "electric field gradients and quadrupole couplings", "method": {"name": "r²SCAN", "program": "dft", "known_error": "In our tests on 74 crystals, 83 quadrupole couplings of various elements lay typically 10% from the measured ones, and within 25% four times in five, though small ones can be far off."}, "notes": ["The gradients are for atoms at rest. Vzz is the tensor's principal value of largest size. A coupling is the size of eQVzz/h, for the isotope's tabulated quadrupole moment Q (Stone, IAEA, INDC(NDS)-0833, 2021). A site's number counts its element's sites in the structure's order. The gradients are calculated with harder PAW data than usual, which can change the gradients at elements other than Pa by about a tenth.", "Spin–orbit coupling is left out, which can move the gradients at and beside Pa. In our tests it moved some heavy elements' by next to nothing, and Bi's in Bi₂Se₃ by over half.", "The remaining notes are on the crystal's structure and ground state.", "Few compounds of Pa have been made, so a missing competing phase is likelier than usual.", "The gap in r²SCAN is typically 20 to 30% too narrow, by our tests.", "With spin–orbit coupling a gap in r²SCAN is usually too narrow, so it needn't be nearer the real one than the gap without."], "caution": "Some of these results are doubtful; see the notes after them.", "values": {"sites": {"Sr1": {"Vzz_1e21_V_per_m2": -6.57, "asymmetry": 0.11, "isotope": "87Sr", "quadrupole_coupling_size_MHz": 48.5, "highest_NQR_line_MHz": 8.07}, "Sr2": {"Vzz_1e21_V_per_m2": -8.5, "asymmetry": 0.34, "isotope": "87Sr", "quadrupole_coupling_size_MHz": 62.7, "highest_NQR_line_MHz": 10.4}, "Y": {"Vzz_1e21_V_per_m2": 6.27, "asymmetry": 0.64}, "Pa": {"Vzz_1e21_V_per_m2": 38.3, "asymmetry": 0.05, "Vzz_axis": "at 71° to its shortest bond (to N)"}, "N1": {"Vzz_1e21_V_per_m2": -0.78, "asymmetry": 0.88, "isotope": "14N", "quadrupole_coupling_size_MHz": 0.387, "highest_NQR_line_MHz": 0.375}, "N2": {"Vzz_1e21_V_per_m2": 0.81, "asymmetry": 0.01, "isotope": "14N", "quadrupole_coupling_size_MHz": 0.401, "highest_NQR_line_MHz": 0.301}}}, "structure": {"cell": {"a": 6.136, "b": 3.611, "c": 6.331, "beta": 108.61}, "sites": [["Sr", "1a", 0, 0, 0], ["Sr", "1e", 0.5, 0.5, 0], ["Y", "1f", 0, 0.5, 0.5], ["Pa", "1g", 0.5, 0, 0.5], ["N", "2m", 0.2549, 0, 0.7048], ["N", "2n", 0.2746, 0.5, 0.2945]], "relaxed_in": "r²SCAN", "starting_structure": "a calculated one from the Alexandria database"}, "ground_state": {"method": "r²SCAN", "program": "dft", "energy_above_hull_meV_per_atom": 16, "magnetic_order": "none"}, "notes_on_the_results": {"notes": ["Where the asymmetry is near 1, Vzz's sign and axis say little."]}, "run_times": {"this_property": ["r²SCAN single point with electric field gradients (8 atoms, 294 k-points, 800 eV cutoff): 63 s on 4 vCPUs (Intel Xeon)."]}}